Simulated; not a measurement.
{"formula": "La(SH)3", "space_group": "P6_3/m", "property": "relaxed structure and formation energy", "method": {"name": "r²SCAN", "program": "dft", "known_error": "On compounds other than oxides and halides in our tests, it missed measured formation enthalpies by 0.06 eV per atom and volumes by 1.6% on average. Its competing phases and elements may have used any of our builds. Put on one zero, their energies agreed within 0.13 meV per atom in nine of ten, but about one magnetic run in fifty ended in another state."}, "notes": ["A learned potential took the relaxation's first steps, and DFT finished it. No distortion of lower symmetry was looked for, except any that an order of spins or orbitals brings, so the crystal may be unstable against one.", "The hull is built from a list of measured and predicted phases of these elements, in the same method. Most of those were relaxed by a learned potential and then loosely by DFT, which in a few left the potential's cell as it was.", "The formation energy leaves out zero-point energy, which matters with so much hydrogen.", "The formation energy is relative to double hcp La, H₂ molecules and orthorhombic S₈.", "Our list of phases has no other structure of this formula, so none was compared.", "The gap in r²SCAN is typically 20 to 30% too narrow, by our tests."], "structure": {"cell": {"a": 8.043, "c": 4.456}, "sites": [["La", "2c", "1/3", "2/3", 0.25], ["H", "6h", 0.25, 0.1089, 0.25], ["S", "6h", 0.4026, 0.0834, 0.25]], "relaxed_in": "r²SCAN", "before_relaxation": {"source": "a calculated one, made by putting other elements into a structure from the Materials Project or the Crystallography Open Database and relaxing it with the learned potential PET-OMat", "space_group": "P6_3/m", "cell": {"a": 8.02, "c": 4.49}, "sites": [["La", "2c", "1/3", "2/3", 0.25], ["H", "6h", 0.2455, 0.1026, 0.25], ["S", "6h", 0.4037, 0.0843, 0.25]]}}, "values": {"formation_energy_eV_per_atom": -1.029, "energy_above_hull_meV_per_atom": 0, "cohesive_energy_eV_per_atom": 3.86, "band_gap_eV": 2.76, "gap_is_direct": true, "least_direct_gap_eV": 2.76, "density_g_per_cm3": 3.17, "volume_Å3_per_atom": 17.83, "magnetic_order": "none", "dimensions_of_bonding": 3, "is_polar": false, "nearest_neighbours_Å": {"H–S": 1.34, "La–S": 3.04}, "neighbours": {"La": "9 S (6 at 3.04 and 3 at 3.11 Å) [LaS₉ tricapped trigonal prism]", "H": "1 S at 1.34 Å", "S": "1 H at 1.34 Å and 3 La (2 at 3.04 and 1 at 3.11 Å)"}, "lowest_mixture_of_other_formulas": [{"formula": "H2S", "space_group": "Pbcm", "share_of_atoms": 0.643, "formation_energy_eV_per_atom": -0.171, "structure_is_from": "the Materials Project"}, {"formula": "La2S3", "space_group": "Pnma", "share_of_atoms": 0.357, "formation_energy_eV_per_atom": -2.517, "structure_is_from": "the Materials Project"}], "energy_above_that_mixture_meV_per_atom": -21}, "notes_on_the_results": {"notes": ["Through its 9 S, La shares faces with 2 La, and edges with 6 La.", "The relaxed crystal is itself among the listed phases, one built by analogy with a form of LaO₃H₃.", "No moments survive from a start with parallel spins.", "The band gap is direct, at Γ."]}, "run_times": {"relaxation_and_ground_state": ["The learned potential PET-MAD, first guess at the structure, which DFT may not use (14 atoms): 10 s on 4 vCPUs (AMD EPYC).", "r²SCAN single point, 2 runs (14 atoms): 8 s (45 k-points, spin-polarised) and 10 s (225 k-points) on 4 vCPUs (Intel Xeon).", "r²SCAN relaxation (14 atoms, 45 k-points, 5 steps): 10 s on 4 vCPUs (Intel Xeon).", "r²SCAN single point with band energies, 2 runs (14 atoms, 45 k-points): 10 s (bands at 3 k-points) and 15 s (bands at 57 k-points) on 4 vCPUs (Intel Xeon).", "Together these used 4.2 vCPU-minutes."]}}